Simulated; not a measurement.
{"formula": "NaLiTlSb", "space_group": "F-43m", "property": "effective masses", "method": {"name": "r²SCAN without spin–orbit coupling or phonons, as the bare bands' conductivity masses, averaged over each edge's carriers at 300 K", "program": "The DFT code and BoltzTraP2 26.3.1", "known_error": "In our tests on two lead chalcogenides, of whose gaps spin–orbit coupling takes much, masses without it were about four times the measured ones or more."}, "notes": ["The distance to the next band is the least at one k-point, among the states within 0.1 eV of the edge.", "The remaining notes are on the crystal's structure and ground state.", "The ground state's two gaps alone don't show whether spin–orbit coupling has inverted the bands.", "With spin–orbit coupling a gap in r²SCAN is usually too narrow, unless the bands are inverted, so it needn't be nearer the real one than the gap without."], "caution": "Some of these results are doubtful; see the notes after them.", "structure": {"cell": {"a": 7.31}, "sites": [["Na", "4a", 0, 0, 0], ["Li", "4b", 0.5, 0.5, 0.5], ["Tl", "4c", 0.25, 0.25, 0.25], ["Sb", "4d", 0.75, 0.75, 0.75]], "relaxed_in": "r²SCAN", "starting_structure": "a calculated one from the Alexandria database"}, "values": {"electron_mass_mₑ": 0.19, "electron_density_of_states_mass_mₑ": 0.47, "effective_density_of_conduction_states_at_300_K_per_cm3": 8e+18, "conduction_bottom_at": "L", "distance_to_the_next_conduction_band_eV": 0.38, "hole_mass_mₑ": 0.2, "hole_density_of_states_mass_mₑ": 0.67, "effective_density_of_valence_states_at_300_K_per_cm3": 1.4e+19, "valence_top_at": "L", "distance_to_the_next_valence_band_eV": 0.33}, "ground_state": {"method": "r²SCAN", "program": "dft", "energy_above_hull_meV_per_atom": 41, "magnetic_order": "none"}, "notes_on_the_results": {"notes": ["Spin–orbit coupling, which is left out, takes much of HSE06's gap, so the real masses may be far from these, and even several times lighter.", "Spin–orbit coupling may invert these bands, which would make these masses false.", "The remaining notes are on the crystal's structure and ground state.", "Without spin–orbit coupling, a narrow gap in r²SCAN of a compound of Sb, Te, Hg or Tl can be too wide as well as too narrow."]}, "run_times": {"this_property": ["r²SCAN single point with band energies, 6 runs (4 atoms, 6×6×6 k-mesh): from 9 s (bands at 29 k-points) to 20 s (bands at 320 k-points) on 4 vCPUs (Intel Xeon), summing to 89 s.", "BoltzTraP2, band interpolation and Boltzmann transport (4 atoms, 5 bands, 645 irreducible k-points): 30 s on 4 vCPUs (AMD EPYC).", "Together these used 7.9 vCPU-minutes."]}}